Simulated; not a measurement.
{"formula": "LiCuCO3", "space_group": "Ibca", "property": "refractive index and optical absorption", "method": {"name": "r²SCAN by independent particles, moved to HSE06's gap, without excitons, local fields, phonons or spin–orbit coupling", "program": "dft", "known_error": "In our tests on 54 crystals with direct gaps over 1.2 eV, it missed the refractive index measured below the gap by 3% on average, while Abbe numbers were about a quarter too high, and absorption near the edge was often only half the measured."}, "notes": ["Local fields, which are strong in a molecule or a molecular ion, would lower the index most along its bonds, and can halve the birefringence, though they hardly changed a carbonate's.", "Coordinates of k are in the reciprocal axes of the conventional cell.", "The remaining notes are on the crystal's structure and ground state.", "r²SCAN binds monovalent Cu in oxides too weakly against divalent Cu and the metal, by about 0.1 eV for each Cu atom in our test against measurement. So it makes Cu₂O unstable against CuO and Cu, though the real one is stable.", "r²SCAN puts Cu's and Ag's filled d levels too high, so such a compound's gap is typically 0.8 to 1.5 eV too narrow, and can close."], "caution": "The crystal's structure or ground state is in some doubt; see the notes after the results.", "structure": {"cell": {"a": 5.44, "b": 5.627, "c": 16.625}, "sites": [["Li", "8c", 0.2456, 0, 0.25], ["Cu", "8d", 0.25, 0.1363, 0], ["C", "8e", 0, 0.25, 0.1422], ["O", "8e", 0, 0.25, 0.2207], ["O", "16f", 0.1674, 0.1289, 0.1075]], "relaxed_in": "r²SCAN", "starting_structure": "a calculated one from the Materials Project"}, "values": {"refractive_index_at_long_wavelengths": 1.85, "electronic_permittivity": 3.41, "refractive_index_at_589_nm": 1.9, "refractive_index_at_589_nm_by_polarisation": {"along a": 1.93, "along b": 1.94, "along c": 1.84}, "birefringence_at_long_wavelengths": 0.064, "birefringence_at_589_nm": 0.105, "abbe_number": 21, "onset_of_direct_absorption_at_1_per_μm_eV": 4.36, "onset_above_band_gap_eV": 0.1, "onset_of_direct_absorption_at_10_per_μm_eV": 4.42, "direct_absorption_at_589_nm_per_μm": 0, "efficiency_of_an_ideal_solar_cell_0.5_μm_thick_by_direct_absorption_percent": 0.0}, "ground_state": {"method": "r²SCAN", "program": "dft", "energy_above_hull_meV_per_atom": 56, "magnetic_order": "none"}, "notes_on_the_results": {"notes": ["Every transition is moved up by 1.31 eV, which makes the least direct gap 4.25 eV, as in HSE06. That is also its band gap.", "The transition across r²SCAN's least direct gap, at a point near k = (0, 0.07, 0), is forbidden or nearly so: its Kane energy 2|p|²/m is under 0.01 eV. The first transition at that point whose mean Kane energy is 1 eV or more lies 0.65 eV higher.", "Some polarisation reaches 1 per μm at 4.35 eV, and at 4.69 eV all of them do, a spread of 0.34 eV. By axis, it is first reached at 4.36 eV along a, 4.35 eV along b and 4.69 eV along c.", "Up to 11 eV, the mean ε₂, smoothed by 0.1 eV, has 5 peaks, of which the lowest in energy and the most prominent are 5.0 at 5.2 eV, 3.3 at 7.4 eV, 2.8 at 9.2 eV and 3.0 at 10.0 eV.", "The onsets share the error of HSE06's gap. In our tests on crystals other than halides to which it gave 4 to 6 eV, HSE06 missed 14 measured band gaps by 0.4 eV on average, nearly always too narrow, and 28 edges of absorption by as much, either way.", "The remaining notes are on the crystal's structure and ground state.", "Another structure of this formula, one from the Materials Project in space group P2_1/c, lies 21 meV per atom below the crystal."]}, "run_times": {"this_property": ["HSE06 single point with band energies (24 atoms, 48 k-points, bands at 5 k-points): 28 s on 16 vCPUs (Intel Xeon 6975P-C).", "r²SCAN single point with independent-particle optics (24 atoms, 64 k-points, 149 bands, k·p interpolation between the k-points): 2.0 min on 4 vCPUs (Intel Xeon).", "r²SCAN single point with independent-particle optics (24 atoms, 64 k-points, 1 k-point for the optics, 35 empty bands): 17 s on 4 vCPUs (AMD EPYC).", "Together these used 17 vCPU-minutes."]}}